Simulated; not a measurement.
{"formula": "Ca3PtIn5", "space_group": "P-62m", "property": "relaxed structure and formation energy", "method": {"name": "r²SCAN", "program": "dft", "known_error": "On alloys and other crystals with few anions or none in our tests, it missed measured formation enthalpies by 0.05 eV per atom and volumes by 1.5% on average. Its competing phases and elements may have used any of our builds. Put on one zero, their energies agreed within 0.13 meV per atom in nine of ten, but about one magnetic run in fifty ended in another state."}, "notes": ["A learned potential took the relaxation's first steps, and DFT finished it. No distortion of lower symmetry was looked for, except any that an order of spins or orbitals brings, so the crystal may be unstable against one.", "The values with spin–orbit coupling rest on a further run, with no atom moved. All the others leave it out.", "The hull is built from a list of measured and predicted phases of these elements, in the same method. Most of those were relaxed by a learned potential and then loosely by DFT, which in a few left the potential's cell as it was.", "In our tests the cohesive energies of 22 transition metals missed by 0.4 eV per atom on average, and a compound carries its elements' errors in proportion.", "The states at the Fermi level are averaged over about 0.1 eV.", "A label such as In1 counts that element's sites, in the structure's order.", "The formation energy is relative to fcc Ca, fcc Pt and tetragonal In.", "Our list of phases has no other structure of this formula, so none was compared."], "values": {"formation_energy_eV_per_atom": -0.666, "energy_above_hull_meV_per_atom": 44, "cohesive_energy_eV_per_atom": 3.32, "band_gap_eV": 0.0, "states_at_fermi_level_per_eV_per_atom": 0.37, "unenhanced_sommerfeld_coefficient_mJ_per_K2_per_mol_of_atoms": 0.86, "density_g_per_cm3": 6.52, "volume_Å3_per_atom": 25.15, "magnetic_order": "none", "formation_energy_with_spin_orbit_eV_per_atom": -0.664, "band_gap_with_spin_orbit_eV": 0.0, "states_at_fermi_level_with_spin_orbit_per_eV_per_atom": 0.36, "dimensions_of_bonding": 3, "is_polar": false, "nearest_neighbours_Å": {"Pt–In": 2.82, "In–In": 3.08, "Ca–Pt": 3.1}, "neighbours": {"Ca": "1 Pt at 3.10 Å and 10 In (4 at 3.21, 4 at 3.40 and 2 at 3.59 Å)", "Pt": "6 In at 2.82 Å and 3 Ca at 3.10 Å", "In1": "3 In at 3.08 Å and 6 Ca at 3.21 Å", "In2": "2 Pt at 2.82 Å, 4 In (2 at 3.08 and 2 at 3.35 Å) and 6 Ca (4 at 3.40 and 2 at 3.59 Å)"}, "lowest_mixture_of_other_formulas": [{"formula": "CaIn2", "space_group": "P6_3/mmc", "share_of_atoms": 0.667, "formation_energy_eV_per_atom": -0.594, "structure_is_from": "the Materials Project"}, {"formula": "CaPtIn", "space_group": "Pnma", "share_of_atoms": 0.333, "formation_energy_eV_per_atom": -0.944, "structure_is_from": "the Materials Project"}], "energy_above_that_mixture_meV_per_atom": 44}, "structure": {"cell": {"a": 7.974, "c": 4.111}, "sites": [["Ca", "3f", 0.3883, 0, 0], ["Pt", "1a", 0, 0, 0], ["In", "2d", "1/3", "2/3", 0.5], ["In", "3g", 0.7573, 0, 0.5]], "relaxed_in": "r²SCAN", "before_relaxation": {"source": "a calculated one from the Alexandria database", "space_group": "P-62m", "cell": {"a": 7.953, "c": 4.229}, "sites": [["Ca", "3f", 0.3887, 0, 0], ["Pt", "1a", 0, 0, 0], ["In", "2d", "1/3", "2/3", 0.5], ["In", "3g", 0.7594, 0, 0.5]]}}, "notes_on_the_results": {"notes": ["The relaxed crystal is itself among the listed phases, one from Alexandria.", "No moments survive from a start with parallel spins."]}, "run_times": {"relaxation_and_ground_state": ["The learned potential PET-MAD, first guess at the structure, which DFT may not use (9 atoms): 16 s on 4 vCPUs (AMD EPYC).", "r²SCAN single point, 4 runs (9 atoms): from 10 s (225 k-points, light settings) to 31 s (588 k-points) on 4 vCPUs (AMD EPYC), summing to 78 s.", "r²SCAN relaxation, 2 runs (9 atoms, 225 k-points): 14 s (2 steps) and 37 s (8 steps) on 4 vCPUs (AMD EPYC).", "r²SCAN relaxation (9 atoms, 588 k-points, 5 steps): 18 s on 16 vCPUs (AMD EPYC).", "r²SCAN single point with band energies (9 atoms, 250 k-points, bands at 120 k-points): 15 s on 16 vCPUs (AMD EPYC).", "r²SCAN single point with density of states (9 atoms, 112 k-points, 896-point k-mesh for the density of states): 28 s on 4 vCPUs (AMD EPYC).", "r²SCAN+SOC single point with density of states (9 atoms, 112 k-points, 896-point k-mesh for the density of states): 35 s on 16 vCPUs (AMD EPYC).", "Together these used 30 vCPU-minutes."]}}